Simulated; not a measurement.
{"fragment": "CH3NH2", "formula": "CH5N", "face": "Ti₅Si₃(0001)", "about": "Part of a network of reactions for the thermal atomic layer deposition of Ti5Si3 on itself. The slab was cut from the crystal at rev-vdW-DF2's lattice (a = 7.444, c = 5.105 Å), and is 7.7 Å thick, with its lowest 53% of atoms held and Si and Ti outermost. In rev-vdW-DF2 it had the lowest surface energy of 13 endings of 3 low-index faces that aren't polar, each in its smallest cell, at chemical potentials midway between those of the film's equilibria with its two neighbouring solids. It's a magnet in rev-vdW-DF2, with up to 0.3 μB on an atom, and the learned potentials that proposed its structures take no spin. In rev-vdW-DF2's tests of this slab with Cl, CO and an adatom, a finer k-mesh than the energies' moved an energy of adsorption by up to 0.005 eV (0.2%), and more held layers by 0.08 eV (3.8%), where the percentages are of those energies' mean size. The moments lie in the slab's held underside, and the calculated crystal has none. They vary by a few μB a cell with the method and the k-mesh, at little cost in energy. r²SCAN+rVV10 would make the clean slab a stronger magnet, and 10 meV an atom lower than without spin, but that state isn't used.", "method": "Plane-wave PAW DFT. rev-vdW-DF2 made the structures and vibrations, from starts that learned potentials proposed, and r²SCAN+rVV10, optB88-vdW and RPBE are single points on those structures. optB88-vdW is close kin to rev-vdW-DF2, so their agreement shows little, and RPBE has no dispersion, so it binds large fragments too weakly. A star marks what is adsorbed. Each fragment is alone in its cell on a clean face, where a film that grows is crowded and rough. Energies are electronic, with no zero-point energy unless they say so. The slab is Ti54Si36, with its lowest 48 atoms held, in a cell of 1.44 nm² by 25 Å, with a dipole correction. Its k-mesh is 2×2 shifted for structures and 3×3 shifted for energies, which are extrapolated from a Gaussian smearing of 0.2 eV. Each energy had a search for lower electronic states. rev-vdW-DF2's also tested for a magnet, and the other methods have spin only where it found one. Free molecules and solids were relaxed in rev-vdW-DF2 too, in cells and meshes of their own, and each method has one cutoff for them and the slab. Atoms count as bonded within 1.22 times the sum of their covalent radii plus 0.1 Å, and hollows of different stacking aren't told apart. Wavenumbers are with the slab held still, so by the reduced mass the stretch of a bond to one of its atoms is too low, by up to about half where that atom is much the lighter.", "search": "The learned potential PET-MAD relaxed 40 starts, which were made by docking it at random sites. It then tried 16 changes to the lowest. Another learned potential relaxed 96 more starts. DFT relaxed 4 of the proposed structures.", "known_errors": ["Against 9 binding energies of H, O and small molecules on Ru, Rh and Ir, derived from measurements, the mean absolute error was 0.33 eV (29% of the mean size) in rev-vdW-DF2, 0.49 (43%) in r²SCAN+rVV10, 0.33 (29%) in optB88-vdW and 0.29 (25%) in RPBE. In rev-vdW-DF2, all of them were too strong. RPBE's error is mostly that of NH₃ and two alkanes, which it binds too weakly or not at all. In rev-vdW-DF2, 7 differences between them of over 0.2 eV (0.61 on average) were 25% off, and 100% had the right sign. So rev-vdW-DF2 missed our pass mark (0.2 eV and 25%, with differences under 50% off and 85% right in sign). Trends between faces are barely tested. No measured case had a halogen, a precursor or a large ligand, or was on Mo or a compound.", "A random 75 early fragments were searched again, about three times as hard and from another seed. In rev-vdW-DF2 that found a state over 0.1 eV lower (3% of a mean formation energy) in 6 of them, by at most 0.8 eV. The larger ones among them had had about 50 to 65 starts on PET-MAD, where later ones have 112."], "adsorption_energy_eV": {"reaction": "CH3NH2(g) → CH3NH2*", "rev-vdW-DF2": -1.42, "r²SCAN+rVV10": -1.53, "optB88-vdW": -1.44, "RPBE": -0.85, "range": "0.68 eV, 52% of their mean size (0.11 eV without RPBE)", "signs": "agree"}, "formation_energy_eV": {"reaction": "CH4(g) + NH3(g) → CH3NH2* + H2(g)", "rev-vdW-DF2": -0.38, "r²SCAN+rVV10": -0.38, "optB88-vdW": -0.41, "RPBE": 0.31, "range": "0.72 eV, 195% of their mean size (0.03 eV without RPBE)", "signs": "differ, but only by RPBE's"}, "desorption": {"about": "Whole, by detailed balance with an ideal gas, assuming that every collision sticks with no barrier, on 15 sites a nm². It may react sooner. The adsorbate's atoms vibrate harmonically on a rigid slab, with imaginary modes and those under 50 cm⁻¹ raised to that, which understates the entropy of what is loosely bound.", "°C": [200, 300, 400], "rev-vdW-DF2_zero_point_change_on_adsorbing_eV": 0.08, "free_energy_of_adsorption_at_10_Pa_eV": {"rev-vdW-DF2": [-0.18, 0.06, 0.3], "r²SCAN+rVV10": [-0.28, -0.04, 0.2], "optB88-vdW": [-0.19, 0.05, 0.29], "RPBE": [0.4, 0.64, 0.88]}, "log10_rate_constant_per_s": {"rev-vdW-DF2": [2.3, 4.7, 6.3], "r²SCAN+rVV10": [1.1, 3.7, 5.6], "optB88-vdW": [2.1, 4.5, 6.2], "RPBE": [8.4, 9.7, 10.7], "range": [7.3, 6.0, 5.1], "range_without_RPBE": [1.2, 1.0, 0.7]}}, "in_rev-vdW-DF2": {"bonded": "N to 1 Ti", "bonds_to_the_slab_Å": {"N5–Ti(s)": [2.24]}, "own_bonds_Å": {"C1–H2": 1.1, "C1–H3": 1.1, "C1–H4": 1.1, "C1–N5": 1.48, "N5–H6": 1.03, "N5–H7": 1.03}, "bader_charge_e": 0.03, "bader_charges_e": {"C1": 0.3, "H2": 0.02, "H3": 0.01, "H4": 0.02, "N5": -1.06, "H6": 0.37, "H7": 0.37}, "work_function_eV": {"clean": 4.54, "with_it": 3.91}, "d_band_centre_of_the_bonded_atoms_when_clean_eV": 0.95, "moment_of_the_cell_μB": {"clean": 2.07, "with_it": 1.41}, "largest_move_of_a_slab_atom_Å": 0.2, "wavenumbers_cm-1": "56 79 106 185 206 315 513 966 967 1005 1177 1291 1397 1442 1448 1567 2937 3011 3034 3336 3401", "structure_Å": "C1 0.00 0.00 3.13; H2 0.90 0.59 2.93; H3 -0.01 -0.31 4.19; H4 -0.88 0.63 2.92; N5 -0.02 -1.16 2.21; H6 0.79 -1.77 2.39; H7 -0.85 -1.74 2.39; Ti(s) -0.02 -0.86 0.00"}, "doubts": ["Some of these results are doubtful; see the notes after them."], "notes_on_the_results": {"doubts": ["It has no spin in r²SCAN+rVV10, which would make the slab a stronger magnet. Its energy includes rev-vdW-DF2's change with spin less the clean slab's, of -0.01 eV.", "It had the program's warning on its electronic state: unconfirmed state."]}, "run_times": ["a search for a fragment's poses with the learned potential PET-MAD (97 atoms): 211 s on 16 vCPUs (Intel Xeon).", "relaxations with a learned potential, and not DFT (97 atoms): 23 s on one shared H100.", "rev-vdW-DF2 relaxation of a slab, 5 runs (90 to 97 atoms): 360 to 1,026 s each on 16 vCPUs (AMD EPYC, Intel Xeon).", "rev-vdW-DF2 single point on a slab, with a search for lower electronic states, 5 runs (90 to 97 atoms): 38 to 9,352 s each on 16 vCPUs (AMD EPYC, Intel Xeon).", "r²SCAN+rVV10 single point on a slab, with a search for lower electronic states, 2 runs (90 to 97 atoms): 323 to 334 s each on 16 vCPUs (AMD EPYC, Intel Xeon).", "optB88-vdW single point on a slab, with a search for lower electronic states, 2 runs (90 to 97 atoms): 889 to 2,155 s each on 16 vCPUs (AMD EPYC).", "RPBE single point on a slab, with a search for lower electronic states, 2 runs (90 to 97 atoms): 815 to 1,175 s each on 16 vCPUs (AMD EPYC).", "rev-vdW-DF2 force constants of an adsorbate by finite differences in the DFT code, 2 runs (97 atoms): 1,050 to 1,605 s each on 16 vCPUs (AMD EPYC, Intel Xeon)."]}